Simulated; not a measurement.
{"formula": "Sc6ZnIn", "space_group": "P4/mmm", "property": "plasma frequency and Fermi velocity", "method": {"name": "r²SCAN", "program": "The DFT code and BoltzTraP2 26.3.1", "known_error": "In our tests on 28 metals, its plasma frequencies missed the measured ones by 13% in the median and were mostly too high, most of all in the magnets Fe and FeSn, at 1.7 and 2.6 times the measured."}, "notes": ["BoltzTraP2 interpolated the bands from 726 irreducible k-points. The sums over the Fermi surface are at 300 K, without spin–orbit coupling. The plasma frequency is Drude's, unscreened. All electrons are taken to have one mean free path λ, which isn't calculated. Correlations that make electrons heavier are left out.", "These are the figures of the magnetic order that is given, and can change much with that order.", "The remaining notes are on the crystal's structure and ground state.", "r²SCAN can give a metal moments that are too large, or that the real one lacks, and can choose the wrong order."], "caution": "The crystal's structure or ground state is in some doubt; see the notes after the results.", "values": {"plasma_frequency_eV": 2.45, "rms_fermi_velocity_1e5_m_per_s": 2.51, "resistivity_times_mean_free_path_1e-16_ohm_m2": 23.4, "lowest_plasma_frequency_eV": 2.28, "highest_plasma_frequency_eV": 2.52, "resistivity_times_mean_free_path_along_best_axis_1e-16_ohm_m2": 21.9, "resistivity_times_mean_free_path_along_worst_axis_1e-16_ohm_m2": 27.2, "spin_polarisation_of_current_percent": 21}, "structure": {"cell": {"a": 4.471, "c": 8.875}, "sites": [["Sc", "1a", 0, 0, 0], ["Sc", "1b", 0, 0, 0.5], ["Sc", "4i", 0, 0.5, 0.2419], ["Zn", "1c", 0.5, 0.5, 0], ["In", "1d", 0.5, 0.5, 0.5]], "relaxed_in": "r²SCAN", "starting_structure": "a calculated one from the Alexandria database"}, "ground_state": {"method": "r²SCAN", "program": "dft", "energy_above_hull_meV_per_atom": 69, "magnetic_order": "ferromagnetic", "kind_of_order_is_decided_in_this_method": false}, "notes_on_the_results": {"notes": ["The plasma frequency is 2.52 eV in the ab plane and 2.28 along c, with a root mean square of 2.45.", "The resistivity times λ is 21.9 × 10⁻¹⁶ Ω m² in the ab plane and 27.2 along c, with a harmonic mean of 23.4.", "The mean plasma frequency is 1.90 eV for the majority spin and 1.54 eV for the minority spin, which add in squares. In these sums the two spins have 0.68 and 0.12 states per eV and atom, with root-mean-square velocities of 2.12 and 4.07 × 10⁵ m/s. With one relaxation time, the current's spin polarisation is 21%, in favour of the majority spin.", "The remaining notes are on the crystal's structure and ground state.", "The magnetic order is undecided, since the lowest states are too close to rank with confidence."]}, "run_times": {"this_property": ["r²SCAN single point with band energies, 7 runs (8 atoms, 486 k-points, spin-polarised): from 10 s (bands at 56 k-points) to 45 s (bands at 320 k-points) on 16 vCPUs, summing to 2.9 min.", "BoltzTraP2, band interpolation and Boltzmann transport, 4 runs (8 atoms, 15 bands): from 4 s (56 irreducible k-points) to 12 s (726 irreducible k-points) on 4 vCPUs (AMD EPYC), summing to 26 s.", "Together these used 47 vCPU-minutes."]}}